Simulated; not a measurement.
{"material": "Al0.67Sc0.33N with In on 8.33% of the cation sites, stress-free", "series": ["Wurtzites with 4 In on cation sites, in a cell of 48 formula units, stress-free: the host changes", "Al0.67Sc0.33N with 4 X on cation sites, in a cell of 48 formula units, stress-free: the element X changes", "Al0.67Sc0.33N with n In on cation sites, in a cell of 48 formula units, stress-free: the number n changes"], "method": "Plane-wave PAW DFT in our DFT code, with static nuclei, in a neutral periodic cell of 48 formula units, Al28Sc16In4N48. Structures were searched with the learned potential PET-MAD, which also proposed the steps, and relaxed on r²SCAN+rVV10's forces at the k-point (¼, ¼, ¼). Values in r²SCAN, PBEsol and LDA are each relaxed again in that functional, on its own lattice, and HSE06's are single points on the r²SCAN+rVV10 structures. Energies, gaps and charges are taken on four k-points that include Γ, after a search for lower electronic states, which also tries spin in the main method, and in the others if the gap is narrow. A gap is between the last filled and the first empty level there, a defect's included. The smooth cutoff is centred at 570 eV, or 510 eV in HSE06. The cell's size and c/a are free, and it keeps its hexagonal or cubic shape. The cations are in one fixed quasi-random arrangement. Coordinations are Hoppe's effective ones, with their weighted bond lengths. The layered structure is the wurtzite's own cell, relaxed with each column's mean buckling held at zero, so it needn't be a minimum. Rock salt and zinc blende have a quasi-random arrangement of their own. Two cells' levels are lined up by the mean electrostatic potential at their N atoms. There is no vibrational, surface or interface energy.", "known_errors": ["The checks against measurements give mean differences, for r²SCAN+rVV10 unless another method is named. Our marks were set beforehand. A value's is in brackets, and changes between compositions or stresses have to be within 50% of their size, with 80% going the right way.", "The lattice constant a, against AlScN and GaScN films: 0.8% off on 13 values (mark 1%); the changes are 31% off; 9 of 9 go the right way. This met our marks.", "The ratio c/a, against AlScN, AlBN, GaScN and ZnMgO films: 0.9% off on 20 values (mark 1.5%); the changes are 33% off; 12 of 12 go the right way. This met our marks.", "The HSE06 gap, against AlScN, AlBN, AlYN and ZnMgO films: 12% off on 13 values (mark 10%); the changes are 39% off; 7 of 8 go the right way. This missed our marks.", "The dopant's share past which rock salt is lower than wurtzite, against where it first appears in films: 33% off on 4 values (mark 25%). This missed our marks. It's 49% against 35 to 40% in AlScN, 37% against 58% in ZnMgO, and 19% against 30% in AlCrN.", "Other dopants weren't checked, nor the effects of vacancies or strain.", "VASP's r²SCAN+rVV10 differs by 1% on 7 energies (of 339 meV per formula unit on average).", "In undoped crystals, on 33 energies (of 350 meV per formula unit on average), the differences from the RPA are 3% for r²SCAN+rVV10, 5% for r²SCAN, 9% for PBEsol, 6% for LDA and 4% for HSE06.", "A doped cell's stress-free phases are searched twice, the second time harder. So a lower form may remain.", "Another quasi-random arrangement of the dopants changed 36 energies between phases by 5% on average, and 27 meV per formula unit at most."], "energy_over_the_wurtzite_phase_meV_per_formula_unit": {"layered hexagonal (held flat)": {"r²SCAN+rVV10": 97.9, "r²SCAN": 108.9, "PBEsol": 66.6, "LDA": 58.0, "HSE06": 99.7, "methods_agree_on_the_sign": "yes"}, "rock salt": {"r²SCAN+rVV10": 147.8, "r²SCAN": 194.9, "PBEsol": 82.8, "LDA": 61.9, "HSE06": 166.1, "methods_agree_on_the_sign": "yes"}, "zinc blende": {"r²SCAN+rVV10": 94.9, "r²SCAN": 93.6, "PBEsol": 88.6, "LDA": 91.7, "HSE06": 98.0, "methods_agree_on_the_sign": "yes"}}, "lowest_of_these": {"r²SCAN+rVV10": "wurtzite", "r²SCAN": "wurtzite", "PBEsol": "wurtzite", "LDA": "wurtzite", "HSE06": "wurtzite"}, "changes": {"from": "AlN with Sc on 33.3% of the cation sites, stress-free", "the layered hexagonal (held flat) phase's energy over the wurtzite phase's, in meV per formula unit": {"r²SCAN+rVV10": 22.3, "r²SCAN": 22.6, "PBEsol": 25.9, "LDA": 27.0, "HSE06": 25.6, "methods_agree_on_the_sign": "yes"}, "the rock salt phase's energy over the wurtzite phase's, in meV per formula unit": {"r²SCAN+rVV10": 45.9, "r²SCAN": 47.5, "PBEsol": 56.4, "LDA": 58.6, "HSE06": 57.1, "methods_agree_on_the_sign": "yes"}, "the zinc blende phase's energy over the wurtzite phase's, in meV per formula unit": {"r²SCAN+rVV10": -8.7, "r²SCAN": -8.5, "PBEsol": -10.3, "LDA": -11.5, "HSE06": -8.9, "methods_agree_on_the_sign": "yes"}, "the wurtzite phase's gap, in eV": {"r²SCAN+rVV10": -0.14, "r²SCAN": -0.18, "PBEsol": -0.13, "LDA": 0.04, "HSE06": -0.27, "methods_agree_on_the_sign": "no"}, "the wurtzite phase's last filled and first empty levels, in eV": {"HSE06": [0.19, -0.08]}}, "phases": {"wurtzite": {"search": "PET-MAD relaxed 51 starts, of which 51 kept this phase, and r²SCAN+rVV10 refined 2.", "r²SCAN+rVV10": {"a_A": 3.293, "c_A": 5.071, "c_over_a": 1.54, "mean_u": 0.3932, "least_and_most_buckling_of_a_column_A": [0.37, 0.66], "volume_per_cation_site_A3": 23.81, "by_element": {"Al": {"coordination": 4.0, "bond_A": 1.911, "bader_charge_e": 2.49}, "Sc": {"coordination": 4.0, "bond_A": 2.079, "bader_charge_e": 1.88}, "In": {"coordination": 4.0, "bond_A": 2.131, "bader_charge_e": 1.52}, "N": {"coordination": 3.8, "bond_A": 1.964, "bader_charge_e": -2.21}}}, "r²SCAN": {"a_A": 3.296, "c_A": 5.089}, "PBEsol": {"a_A": 3.296, "c_A": 5.061}, "LDA": {"a_A": 3.272, "c_A": 5.006}, "gap_eV": {"r²SCAN+rVV10": 3.56, "r²SCAN": 3.57, "PBEsol": 3.06, "LDA": 3.18, "HSE06": 4.31}}, "layered hexagonal (held flat)": {"r²SCAN+rVV10": {"a_A": 3.467, "c_A": 4.345, "c_over_a": 1.253, "mean_u": 0.5, "least_and_most_buckling_of_a_column_A": [0.0, 0.0], "volume_per_cation_site_A3": 22.61, "by_element": {"Al": {"coordination": 4.5, "bond_A": 1.979, "bader_charge_e": 2.51}, "Sc": {"coordination": 4.8, "bond_A": 2.119, "bader_charge_e": 1.88}, "In": {"coordination": 4.8, "bond_A": 2.173, "bader_charge_e": 1.6}, "N": {"coordination": 4.5, "bond_A": 2.033, "bader_charge_e": -2.22}}}, "r²SCAN": {"a_A": 3.472, "c_A": 4.353}, "PBEsol": {"a_A": 3.471, "c_A": 4.333}, "LDA": {"a_A": 3.444, "c_A": 4.291}, "gap_eV": {"r²SCAN+rVV10": 2.1, "r²SCAN": 2.12, "PBEsol": 1.71, "LDA": 1.67, "HSE06": 2.94}, "last_filled_and_first_empty_levels'_shifts_from_the_wurtzite_phase_eV": {"HSE06": [1.16, -0.21]}}, "rock salt": {"search": "PET-MAD relaxed 51 starts, of which 51 kept this phase, and r²SCAN+rVV10 refined 2.", "r²SCAN+rVV10": {"a_A": 4.269, "volume_per_cation_site_A3": 19.46, "by_element": {"Al": {"coordination": 5.8, "bond_A": 2.08, "bader_charge_e": 2.52}, "Sc": {"coordination": 5.9, "bond_A": 2.176, "bader_charge_e": 1.9}, "In": {"coordination": 5.9, "bond_A": 2.218, "bader_charge_e": 1.67}, "N": {"coordination": 5.7, "bond_A": 2.117, "bader_charge_e": -2.24}}}, "r²SCAN": {"a_A": 4.276}, "PBEsol": {"a_A": 4.267}, "LDA": {"a_A": 4.231}, "gap_eV": {"r²SCAN+rVV10": 1.94, "r²SCAN": 1.96, "PBEsol": 1.47, "LDA": 1.41, "HSE06": 2.74}, "last_filled_and_first_empty_levels'_shifts_from_the_wurtzite_phase_eV": {"HSE06": [0.93, -0.64]}}, "zinc blende": {"search": "PET-MAD relaxed 51 starts, of which 51 kept this phase, and r²SCAN+rVV10 refined 2.", "r²SCAN+rVV10": {"a_A": 4.58, "volume_per_cation_site_A3": 24.01, "by_element": {"Al": {"coordination": 4.0, "bond_A": 1.915, "bader_charge_e": 2.48}, "Sc": {"coordination": 4.0, "bond_A": 2.076, "bader_charge_e": 1.87}, "In": {"coordination": 4.0, "bond_A": 2.133, "bader_charge_e": 1.48}, "N": {"coordination": 3.8, "bond_A": 1.967, "bader_charge_e": -2.19}}}, "r²SCAN": {"a_A": 4.587}, "PBEsol": {"a_A": 4.58}, "LDA": {"a_A": 4.542}, "gap_eV": {"r²SCAN+rVV10": 3.24, "r²SCAN": 3.27, "PBEsol": 2.8, "LDA": 2.8, "HSE06": 3.99}, "last_filled_and_first_empty_levels'_shifts_from_the_wurtzite_phase_eV": {"HSE06": [-0.16, -0.47]}}}, "r²SCAN+rVV10_structure_of_the_wurtzite_phase": {"cell_A": [[9.878, 0.0, 0.0], [0.0, 11.406, 0.0], [0.0, 0.0, 10.142]], "fractional_positions": {"Al": "0.9988 0.0080 0.0011; 0.1653 0.2395 0.0072; 0.9971 0.1572 0.2522; 0.9933 0.0044 0.5022; 0.1542 0.2490 0.4984; 0.9954 0.1589 0.7524; 0.1589 0.9275 0.2550; 0.9936 0.4969 0.5074; 0.9948 0.6734 0.7473; 0.1603 0.9223 0.7504; 0.3342 0.1679 0.2623; 0.5056 0.4070 0.2647; 0.5101 0.2467 0.5003; 0.3393 0.4958 0.0165; 0.4993 0.7539 0.9990; 0.5086 0.9218 0.2576; 0.5113 0.7546 0.5040; 0.5025 0.9148 0.7450; 0.8352 0.2380 0.0042; 0.6675 0.1606 0.2579; 0.6723 0.9983 0.5036; 0.8329 0.2419 0.5019; 0.6721 0.1586 0.7472; 0.8323 0.9257 0.2567; 0.6731 0.5038 0.5028; 0.8296 0.7541 0.5103; 0.6692 0.6771 0.7457; 0.8373 0.9228 0.7461", "Sc": "0.1642 0.4053 0.2400; 0.0000 0.4960 0.9928; 0.1631 0.7568 0.9882; 0.1617 0.7555 0.5032; 0.3302 0.9992 0.0070; 0.4997 0.2501 0.0008; 0.3352 0.9985 0.4823; 0.3314 0.1603 0.7358; 0.5046 0.4158 0.7362; 0.3391 0.6760 0.2383; 0.3338 0.4986 0.4817; 0.3408 0.6708 0.7506; 0.6675 0.9994 0.9943; 0.8296 0.4054 0.2531; 0.8320 0.7610 0.9876; 0.6655 0.6734 0.2525", "In": "0.1690 0.4108 0.7573; 0.9956 0.6755 0.2542; 0.8304 0.4076 0.7443; 0.6624 0.5032 0.0003", "N": "0.9961 0.0005 0.1918; 0.1650 0.2256 0.1951; 0.9944 0.1642 0.4399; 0.1469 0.4102 0.4473; 0.9992 0.0009 0.6895; 0.1471 0.2375 0.6842; 0.0008 0.1686 0.9429; 0.1821 0.4049 0.9764; 0.9942 0.4989 0.1933; 0.1691 0.7725 0.1953; 0.9840 0.6609 0.4650; 0.1471 0.9268 0.4395; 0.0009 0.5141 0.6951; 0.1568 0.7588 0.7120; 0.9958 0.6664 0.9328; 0.1535 0.9319 0.9371; 0.3368 0.0028 0.2248; 0.5020 0.2450 0.2114; 0.3321 0.1837 0.4524; 0.5191 0.4091 0.4537; 0.3322 0.9827 0.6915; 0.5165 0.2378 0.6874; 0.3238 0.1681 0.9423; 0.4838 0.4189 0.9403; 0.3485 0.4904 0.2101; 0.5046 0.7712 0.1839; 0.3473 0.6807 0.4481; 0.5206 0.9120 0.4433; 0.3350 0.5039 0.6828; 0.5148 0.7586 0.6886; 0.3425 0.6579 0.9662; 0.4947 0.9076 0.9319; 0.6670 0.0030 0.2030; 0.8323 0.2288 0.1926; 0.6700 0.1612 0.4457; 0.8322 0.4105 0.4634; 0.6682 0.9971 0.6949; 0.8344 0.2274 0.6872; 0.6761 0.1702 0.9341; 0.8329 0.3962 0.9579; 0.6552 0.4948 0.2119; 0.8261 0.7726 0.1914; 0.6714 0.6693 0.4565; 0.8346 0.9180 0.4483; 0.6678 0.5199 0.6892; 0.8335 0.7588 0.7002; 0.6540 0.6790 0.9334; 0.8469 0.9326 0.9310"}}, "run_times": ["one phase's search with PET-MAD, and its r²SCAN+rVV10 relaxations in our DFT code, 6 runs (96 atoms): 128 to 241 s each on 8 vCPUs (AMD EPYC).", "one route's r²SCAN+rVV10 relaxations and elastic bands in our DFT code, with starts and steps from PET-MAD (96 atoms): 1,193 s on 8 vCPUs (AMD EPYC).", "r²SCAN+rVV10 single points in our DFT code, with a search for lower electronic states and Bader charges (96 atoms): 495 s on 16 vCPUs (AMD EPYC).", "the phases, bands and saddle relaxed again in r²SCAN, in our DFT code, with steps from PET-MAD (96 atoms): 548 s on 8 vCPUs (AMD EPYC).", "r²SCAN single points in our DFT code, with a search for lower electronic states (96 atoms): 431 s on 16 vCPUs (Intel Xeon).", "the phases, bands and saddle relaxed again in PBEsol, in our DFT code, with steps from PET-MAD (96 atoms): 591 s on 8 vCPUs (AMD EPYC).", "PBEsol single points in our DFT code, with a search for lower electronic states (96 atoms): 46 s on 16 vCPUs (AMD EPYC).", "the phases, bands and saddle relaxed again in LDA, in our DFT code, with steps from PET-MAD (96 atoms): 454 s on 8 vCPUs (AMD EPYC).", "LDA single points in our DFT code, with a search for lower electronic states (96 atoms): 46 s on 16 vCPUs (Intel Xeon).", "HSE06 single points in our DFT code, with a search for lower electronic states (96 atoms): 34 s on one H200."]}